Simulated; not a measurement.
{"formula": "LaRhGe2", "space_group": "Cmcm", "property": "surface energy and work function", "of": {"face": "(1 3 1)", "termination": "Rh, with Ge at 0.46 Å beneath it as cut"}, "method": {"name": "r²SCAN on a slab", "program": "dft", "known_error": "In our r²SCAN tests, work functions were 0.2 eV too low on average and up to 0.7 (37 faces of 16 crystals), and five elements' mean surface energies within 21% of measurement; compounds' are untested."}, "notes": ["The surface stress is rough: in our test on one face of a metal, it went from 0.8 to 1.9 N/m with the mesh and the thickness.", "The cut breaks 16.5 La–Ge (3.28 to 3.39 Å), 6.6 La–Rh (3.34 Å), 6.6 Rh–Ge (2.48 to 2.50 Å) and 1.6 Ge–Ge (2.60 Å) bonds per nm², for the two new faces together.", "The slab is bare and stoichiometric. A learned potential (PET-OMat) chose its cut and starting positions, from which r²SCAN relaxed it. A reconstruction may have been missed, and no other thickness was tried."], "caution": "The crystal's structure or ground state is in some doubt; see the notes after the results.", "structure": {"cell": {"a": 4.403, "b": 17.262, "c": 4.356}, "sites": [["La", "4c", 0, 0.1083, 0.25], ["Rh", "4c", 0, 0.3189, 0.25], ["Ge", "4c", 0, 0.4586, 0.25], ["Ge", "4c", 0, 0.7499, 0.25]], "relaxed_in": "r²SCAN", "starting_structure": "a calculated one from the Materials Project", "slab": {"atoms": 32, "thickness_A": 10.9, "surface_cell": {"a": 6.19, "b": 9.92, "gamma": 81.3}}}, "values": {"surface_energy_J_per_m2": 1.06, "work_function_eV": 3.76, "tensile_surface_stress_averaged_over_directions_N_per_m": 0.9, "outer_atoms_move_out_from_slab_middle_A": {"Rh": -0.64}}, "ground_state": {"method": "r²SCAN", "program": "dft", "energy_above_hull_meV_per_atom": 0, "magnetic_order": "none"}, "notes_on_the_results": {"notes": ["The remaining notes are on the crystal's structure and ground state.", "Learned potentials relaxed some other structures of this formula and put them higher, and DFT didn't calculate them, so one may still be lower."]}, "run_times": {"this_property": ["The learned potential PET-OMat, first guess at the structure, which DFT may not use (8 atoms): 13 s on 4 vCPUs (AMD EPYC).", "The learned potential PET-OMat, screening and relaxations of candidate slabs, 3 runs (at most 112 atoms): from 26 s (1 face) to 4.0 min (13 faces) on 16 vCPUs, summing to 4.9 min.", "r²SCAN relaxation in a fixed cell, 3 runs (cell with vacuum): from 24 s (16 atoms, 81 k-points, 4 steps) to 2.1 min (32 atoms, 24 k-points, 6 steps) on 16 vCPUs (AMD EPYC), summing to 4.5 min.", "r²SCAN single point, 6 runs: from 21 s (8 atoms, 1,365 k-points) to 72 s (32 atoms, 54 k-points, cell with vacuum) on 16 vCPUs (AMD EPYC), summing to 4.1 min.", "Together these used 3.6 vCPU-hours.", "These runs were for 3 cuts of its faces together."]}}